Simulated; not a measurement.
{"formula": "Na2SrP4O12", "space_group": "P4/nbm", "property": "electric field gradients and quadrupole couplings", "method": {"name": "r²SCAN", "program": "dft", "known_error": "In our tests on 74 crystals, 83 quadrupole couplings of various elements lay typically 10% from the measured ones, and within 25% four times in five, though small ones can be far off."}, "notes": ["The gradients are for atoms at rest. Vzz is the tensor's principal value of largest size. A coupling is the size of eQVzz/h, for the isotope's tabulated quadrupole moment Q (Stone, IAEA, INDC(NDS)-0833, 2021). A site's number counts its element's sites in the structure's order.", "The remaining notes are on the crystal's structure and ground state.", "The gap in r²SCAN is typically 20 to 30% too narrow, by our tests."], "caution": "Some of these results are doubtful; see the notes after them.", "structure": {"origin_choice": 2, "cell": {"a": 9.846, "c": 4.996}, "sites": [["Na", "4e", 0, 0, 0], ["Sr", "2a", 0.25, 0.25, 0], ["P", "8l", 0.5374, 0.25, 0.5], ["O", "8m", 0.1402, 0.8598, 0.3686], ["O", "16n", 0.0368, 0.1879, 0.272]], "relaxed_in": "r²SCAN", "starting_structure": "a measured one from the Crystallography Open Database"}, "values": {"sites": {"Na": {"Vzz_1e21_V_per_m2": 1.71, "asymmetry": 0.82, "Vzz_axis": "at 89° to its shortest bond (to O)", "isotope": "23Na", "quadrupole_coupling_size_MHz": 4.29, "highest_NQR_line_MHz": 2.38}, "Sr": {"Vzz_1e21_V_per_m2": 1.95, "asymmetry": 0.0, "isotope": "87Sr", "quadrupole_coupling_size_MHz": 14.4, "highest_NQR_line_MHz": 2.39}, "P": {"Vzz_1e21_V_per_m2": -8.18, "asymmetry": 0.6}, "O1": {"Vzz_1e21_V_per_m2": 13.0, "asymmetry": 0.41, "isotope": "17O", "quadrupole_coupling_size_MHz": 8.06, "highest_NQR_line_MHz": 2.34}, "O2": {"Vzz_1e21_V_per_m2": 8.52, "asymmetry": 0.12, "isotope": "17O", "quadrupole_coupling_size_MHz": 5.28, "highest_NQR_line_MHz": 1.58}}}, "ground_state": {"method": "r²SCAN", "program": "dft", "energy_above_hull_meV_per_atom": 0, "magnetic_order": "none"}, "notes_on_the_results": {"notes": ["Where the asymmetry is near 1, Vzz's sign and axis say little."]}, "run_times": {"this_property": ["r²SCAN single point with electric field gradients (38 atoms, 80 k-points): 10 s on 16 vCPUs (AMD EPYC)."]}}